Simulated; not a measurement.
{"formula": "NaSn2SbCl8", "space_group": "P2/m", "property": "electric field gradients and quadrupole couplings", "method": {"name": "r²SCAN+rVV10", "program": "dft", "known_error": "In our tests on 74 crystals, 83 quadrupole couplings of various elements lay typically 10% from the measured ones, and within 25% four times in five, though small ones can be far off."}, "notes": ["The gradients are for atoms at rest. Vzz is the tensor's principal value of largest size. A coupling is the size of eQVzz/h, for the isotope's tabulated quadrupole moment Q (Stone, IAEA, INDC(NDS)-0833, 2021). A site's number counts its element's sites in the structure's order.", "Spin–orbit coupling is left out, which can move the gradients at and beside Sn and Sb. In our tests it moved some heavy elements' by next to nothing, and Bi's in Bi₂Se₃ by over half.", "The remaining notes are on the crystal's structure and ground state.", "The gap of a halide in r²SCAN+rVV10 is typically 25 to 35% too narrow, by our tests.", "With spin–orbit coupling a gap in r²SCAN+rVV10 is usually too narrow, so it needn't be nearer the real one than the gap without."], "structure": {"cell": {"a": 6.368, "b": 8.133, "c": 6.662, "beta": 91.33}, "sites": [["Na", "1a", 0, 0, 0], ["Sn", "2l", 0.5, 0.2466, 0.5], ["Sb", "1b", 0, 0.5, 0], ["Cl", "2m", 0.2659, 0, 0.6518], ["Cl", "2n", 0.2223, 0.5, 0.6713], ["Cl", "4o", 0.2415, 0.2577, 0.1468]], "relaxed_in": "r²SCAN+rVV10", "starting_structure": "a calculated one from the Alexandria database"}, "values": {"sites": {"Na": {"Vzz_1e21_V_per_m2": 0.51, "asymmetry": 0.72, "isotope": "23Na", "quadrupole_coupling_size_MHz": 1.28, "highest_NQR_line_MHz": 0.694}, "Sn": {"Vzz_1e21_V_per_m2": -4.08, "asymmetry": 0.33}, "Sb": {"Vzz_1e21_V_per_m2": 3.5, "asymmetry": 0.74, "isotope": "121Sb", "quadrupole_coupling_size_MHz": 45.9, "highest_NQR_line_MHz": 12.7}, "Cl1": {"Vzz_1e21_V_per_m2": -8.52, "asymmetry": 0.09, "Vzz_axis": "at 88° to its shortest bond (to Sn)", "isotope": "35Cl", "quadrupole_coupling_size_MHz": 16.8, "highest_NQR_line_MHz": 8.43}, "Cl2": {"Vzz_1e21_V_per_m2": 11.9, "asymmetry": 0.58, "Vzz_axis": "towards a neighbouring Sb", "isotope": "35Cl", "quadrupole_coupling_size_MHz": 23.5, "highest_NQR_line_MHz": 12.4}, "Cl3": {"Vzz_1e21_V_per_m2": 11.8, "asymmetry": 0.56, "Vzz_axis": "at 12° to its shortest bond (to Sb)", "isotope": "35Cl", "quadrupole_coupling_size_MHz": 23.3, "highest_NQR_line_MHz": 12.3}}}, "ground_state": {"method": "r²SCAN+rVV10", "program": "dft", "energy_above_hull_meV_per_atom": 63, "magnetic_order": "none"}, "notes_on_the_results": {"notes": ["By Löwdin's projections, Cl1's p orbital along the axis of Vzz holds 1.94 electrons, and the two across it 1.76 each on average; Cl2's p orbital along the axis of Vzz holds 1.66 electrons, and the two across it 1.89 each on average; Cl3's p orbital along the axis of Vzz holds 1.67 electrons, and the two across it 1.91 each on average. These counts move charge from anions to cations, so they compare only between sites with like neighbours, and to about 0.03 electron. In our tests such counts followed large changes of a gradient, but not always those of about 10%."]}, "run_times": {"this_property": ["r²SCAN+rVV10 single point with electric field gradients (12 atoms, 108 k-points): 14 s on 16 vCPUs (Intel Xeon).", "r²SCAN+rVV10 single point (12 atoms, 108 k-points): 8 s on 16 vCPUs (AMD EPYC).", "Together these used 5.9 vCPU-minutes."]}}